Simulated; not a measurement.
{"formula": "CsTlAgBr3", "space_group": "P2_1/m", "property": "electric field gradients and quadrupole couplings", "method": {"name": "r²SCAN+rVV10", "program": "dft", "known_error": "In our tests on 74 crystals, 83 quadrupole couplings of various elements lay typically 10% from the measured ones, and within 25% four times in five, though small ones can be far off."}, "notes": ["The gradients are for atoms at rest. Vzz is the tensor's principal value of largest size. A coupling is the size of eQVzz/h, for the isotope's tabulated quadrupole moment Q (Stone, IAEA, INDC(NDS)-0833, 2021). A site's number counts its element's sites in the structure's order.", "Spin–orbit coupling is left out, which can move the gradients at and beside Tl. In our tests it moved some heavy elements' by next to nothing, and Bi's in Bi₂Se₃ by over half.", "We haven't compared a gradient at Tl with measurement, so the known error doesn't cover it.", "The remaining notes are on the crystal's structure and ground state.", "r²SCAN+rVV10 puts Cu's and Ag's filled d levels too high, so such a compound's gap is typically 1 to 2 eV too narrow, and can close."], "values": {"sites": {"Cs": {"Vzz_1e21_V_per_m2": -6.83, "asymmetry": 0.77, "isotope": "133Cs", "quadrupole_coupling_size_MHz": 0.567, "highest_NQR_line_MHz": 0.114}, "Tl": {"Vzz_1e21_V_per_m2": 8.19, "asymmetry": 0.29}, "Ag": {"Vzz_1e21_V_per_m2": -2.6, "asymmetry": 0.1}, "Br1": {"Vzz_1e21_V_per_m2": -6.08, "asymmetry": 0.2, "Vzz_axis": "along c (towards a neighbouring Cs)", "isotope": "79Br", "quadrupole_coupling_size_MHz": 45.4, "highest_NQR_line_MHz": 22.8}, "Br2": {"Vzz_1e21_V_per_m2": -13.4, "asymmetry": 0.07, "Vzz_axis": "along c", "isotope": "79Br", "quadrupole_coupling_size_MHz": 99.7, "highest_NQR_line_MHz": 49.9}, "Br3": {"Vzz_1e21_V_per_m2": 18.2, "asymmetry": 0.24, "Vzz_axis": "towards a neighbouring Ag", "isotope": "79Br", "quadrupole_coupling_size_MHz": 136, "highest_NQR_line_MHz": 68.4}}}, "structure": {"cell": {"a": 10.205, "b": 4.443, "c": 9.931, "beta": 92.05}, "sites": [["Cs", "2e", 0.1223, 0.25, 0.2057], ["Tl", "2e", 0.6411, 0.25, 0.1894], ["Ag", "2e", 0.5718, 0.25, 0.5921], ["Br", "2e", 0.1407, 0.25, 0.8571], ["Br", "2e", 0.3115, 0.25, 0.5161], ["Br", "2e", 0.6099, 0.25, 0.8579]], "relaxed_in": "r²SCAN+rVV10", "starting_structure": "a calculated one from the Alexandria database"}, "ground_state": {"method": "r²SCAN+rVV10", "program": "dft", "energy_above_hull_meV_per_atom": 63, "magnetic_order": "none"}, "notes_on_the_results": {"notes": ["By Löwdin's projections, Br1's p orbital along the axis of Vzz holds 1.85 electrons, and the two across it 1.78 each on average; Br2's p orbital along the axis of Vzz holds 1.86 electrons, and the two across it 1.81 each on average; Br3's p orbital along the axis of Vzz holds 1.74 electrons, and the two across it 1.84 each on average. These counts move charge from anions to cations, so they compare only between sites with like neighbours, and to about 0.03 electron. In our tests an imbalance of under 0.2 electron followed the gradient poorly."]}, "run_times": {"this_property": ["r²SCAN+rVV10 single point with electric field gradients (12 atoms, 90 k-points): 9 s on 16 vCPUs (Intel Xeon).", "r²SCAN+rVV10 single point (12 atoms, 90 k-points): 13 s on 16 vCPUs (Intel Xeon).", "Together these used 5.9 vCPU-minutes."]}}